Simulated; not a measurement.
{"formula": "Y3Mg2Pd3In", "space_group": "Amm2", "property": "electric field gradients and quadrupole couplings", "method": {"name": "r²SCAN", "program": "our DFT code", "known_error": "In our tests on 74 crystals, 83 quadrupole couplings of various elements lay typically 10% from the measured ones, and within 25% four times in five, though small ones can be far off."}, "notes": ["The gradients are for atoms at rest. Vzz is the tensor's principal value of largest size. A coupling is the size of eQVzz/h, for the isotope's tabulated quadrupole moment Q (Stone, IAEA, INDC(NDS)-0833, 2021). A site's number counts its element's sites in the structure's order.", "Spin–orbit coupling is left out, which can move the gradients at and beside In. In our tests it moved some heavy elements' by next to nothing, and Bi's in Bi₂Se₃ by over half."], "caution": "Some of these results are doubtful; see the notes after them.", "structure": {"cell": {"a": 3.989, "b": 13.007, "c": 7.531}, "sites": [["Y", "2a", 0, 0, 0], ["Y", "4d", 0, 0.2022, 0.3715], ["Mg", "4e", 0.5, 0.123, 0.7033], ["Pd", "2a", 0, 0, 0.5942], ["Pd", "4e", 0.5, 0.1677, 0.0777], ["In", "2b", 0.5, 0, 0.3356]], "relaxed_in": "r²SCAN", "starting_structure": "a guess, made by putting other elements into another crystal's structure, and relaxing or resizing it with learned potentials"}, "values": {"sites": {"Y1": {"Vzz_1e21_V_per_m2": 0.49, "asymmetry": 0.09}, "Y2": {"Vzz_1e21_V_per_m2": 2.6, "asymmetry": 0.79}, "Mg": {"Vzz_1e21_V_per_m2": 0.58, "asymmetry": 0.44, "isotope": "25Mg", "quadrupole_coupling_size_MHz": 2.79, "highest_NQR_line_MHz": 0.807}, "Pd1": {"Vzz_1e21_V_per_m2": -1.55, "asymmetry": 0.72, "isotope": "105Pd", "quadrupole_coupling_size_MHz": 24.7, "highest_NQR_line_MHz": 6.83}, "Pd2": {"Vzz_1e21_V_per_m2": 9.93, "asymmetry": 0.96, "isotope": "105Pd", "quadrupole_coupling_size_MHz": 158, "highest_NQR_line_MHz": 42.2}, "In": {"Vzz_1e21_V_per_m2": 4.86, "asymmetry": 0.72, "Vzz_axis": "along a", "isotope": "115In", "quadrupole_coupling_size_MHz": 90.7, "highest_NQR_line_MHz": 14.5}}}, "ground_state": {"method": "r²SCAN", "program": "our DFT code", "energy_above_hull_meV_per_atom": 0, "magnetic_order": "none"}, "notes_on_the_results": {"notes": ["By Löwdin's projections, In's p orbital along the axis of Vzz holds 0.81 electrons, and the two across it 0.95 each on average. These counts move charge from anions to cations, so they compare only between sites with like neighbours, and to about 0.03 electron. In our tests an imbalance of under 0.2 electron followed the gradient poorly.", "The gradient at Pd1 and Pd2 is what is left of large parts that cancel. In our repeats of gradients over 0.3 × 10²¹ V/m² that passed our other checks, our DFT code's and VASP's sizes differed by over a quarter at 3 of 36 sites of Pd and 12 of 55 of Pt.", "At Y1, Y2, Mg, Pd1 and Pd2, a coarser mesh of k-points may change the gradient by up to a quarter, or by 0.04 × 10²¹ V/m² where it is small.", "Where the asymmetry is near 1, Vzz's sign and axis say little."]}, "run_times": {"this_property": ["Our DFT code, r²SCAN single point with electric field gradients, 2 runs (9 atoms): 20 s (960 k-points) and 33 s (2,112 k-points) on 16 vCPUs (AMD EPYC).", "Our DFT code, r²SCAN single point (9 atoms, 480 k-points): 43 s on 4 vCPUs (AMD EPYC).", "Together these used 17 vCPU-minutes."]}}